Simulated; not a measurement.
{"formula": "ScMg2Ga6", "space_group": "P6/mmm", "property": "orbital make-up of the electronic states", "method": {"name": "r²SCAN, with Löwdin's projections of the states", "program": "our DFT code", "known_error": "In our tests on 61 crystals, our DFT code and VASP agreed within 0.05 eV on a centre and 1 point on a share nine times in ten, but another choice of orbitals often changes a share by 10 to 60% of itself, and typically moves a centre by 0.1 eV, or by 0.3 for an early metal's d and 0.7 for a metal's p."}, "notes": ["Our DFT code projects the states on free atoms' orbitals, made orthogonal by Löwdin's method, and our own script averages over energy, so counts and shares are approximate.", "A shell's centre is the mean energy of the middle 80% of its filled states, over all its element's atoms, and its marks are the means around their 10% and 90% points. Its count includes its share of the bonds, so a formally empty shell has one too.", "Energies are from the Fermi level, and states are counted down to −17 eV. A shell may have gaps between its marks, so its centre is a mean and needn't be a level. Weight in a distant band can pull a mark far out, and the centre too.", "Densities of states are of both spins, and are converged to about 5%, except beside narrow peaks and in dips. Those at the Fermi level are averaged over about 0.1 eV, so beside a steep edge they take in its tail.", "The rest of the states lies in shells that aren't named, such as most elements' outer s, or in no orbital, as between the atoms. Most metals' empty p shells aren't projected on, so their neighbours' counts and shares take in part of that weight.", "The d shell of Sc is wide enough to take in part of the neighbours' states, so its weight in the filled states and at the Fermi level can be too high."], "values": {"filled_shells": {"Sc 3d": {"electrons_per_atom": 2.0, "centre_eV": -1.88, "lower_mark_eV": -6.3, "upper_mark_eV": -0.2}, "Ga 4s": {"electrons_per_atom": 1.1, "centre_eV": -6.78, "lower_mark_eV": -10.1, "upper_mark_eV": -1.7}, "Ga 4p": {"electrons_per_atom": 2.4, "centre_eV": -3.81, "lower_mark_eV": -8.4, "upper_mark_eV": -0.8}}, "states_at_the_fermi_level_per_eV_per_atom": 0.34, "mean_states_per_eV_per_atom_in_ranges_from_the_fermi_level": {"−1.5 to 0 eV": 0.35, "−0.3 to 0 eV": 0.35, "0 to 0.3 eV": 0.33, "0 to 1.5 eV": 0.39}, "shares_at_the_fermi_level_percent": {"Ga 4p": 52, "Sc 3d": 26, "Ga 4s": 14, "the rest": 8}, "states_at_the_fermi_level_per_eV_per_atom_of_its_element": {"Sc 3d": 0.78, "Ga 4s": 0.073, "Ga 4p": 0.26}}, "structure": {"cell": {"a": 7.659, "c": 3.147}, "sites": [["Sc", "1a", 0, 0, 0], ["Mg", "2c", "1/3", "2/3", 0], ["Ga", "6k", 0.3338, 0, 0.5]], "relaxed_in": "r²SCAN", "starting_structure": "a calculated one from the Alexandria database"}, "ground_state": {"method": "r²SCAN", "program": "our DFT code", "energy_above_hull_meV_per_atom": 63, "magnetic_order": "none"}, "notes_on_the_results": {"notes": ["Within 1.5 eV of the Fermi level the density of states, per eV and atom and averaged over about 0.1 eV, is highest (0.49) at +0.95 eV. Within 1.5 eV of the Fermi level it is lowest (0.30) at +0.50 eV."]}, "run_times": {"this_property": ["Our DFT code, r²SCAN single point with density of states (9 atoms, 396 k-points, 2,100-point k-mesh for the density of states): 11 s on 16 vCPUs (AMD EPYC)."]}}